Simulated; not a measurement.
{"formula": "KSbF6", "space_group": "P4_2/mcm", "property": "dielectric response", "method": {"name": "r²SCAN perturbation theory, at 0 K", "program": "dft", "known_error": "In our tests against measurements, in r²SCAN, electronic permittivities of main-group and closed-shell compounds were typically 4% too high (65 crystals), and static ones under 20 were 4% off (85, mostly measured at room temperature)."}, "notes": ["The indices and the reflectance, at normal incidence, hold well below the gap and above the vibrations, and the polarisability is by Clausius and Mossotti's relation. A single permittivity is a mean over directions, and the single index and the reflectance follow from the mean electronic permittivity. The principal indices are listed lowest first, and the birefringence is their spread.", "Tensors have x along a and y in the plane of a and b, and a Born tensor is that of the atom at its site's listed position, with a row for each direction of the field. An element's sites are numbered in the structure's order.", "The listed frequencies are harmonic, at Γ and transverse, with each degenerate set given once, and a negative one is imaginary. Stability away from Γ wasn't calculated.", "The values leave out spin–orbit coupling.", "The remaining notes are on the crystal's structure and ground state.", "The gap of a halide in r²SCAN is typically 25 to 35% too narrow, by our tests."], "caution": "Some of these results are doubtful; see the notes after them.", "structure": {"cell": {"a": 5.231, "c": 9.71}, "sites": [["K", "2b", 0, 0, 0.25], ["Sb", "2c", 0.5, 0.5, 0], ["F", "4i", 0.243, 0.243, 0], ["F", "8o", 0.3181, 0.3181, 0.3632]], "relaxed_in": "r²SCAN", "starting_structure": "a calculated one from the Materials Project"}, "values": {"static_permittivity": 5.88, "electronic_permittivity": 1.89, "ionic_permittivity": 3.99, "refractive_index": 1.38, "principal_refractive_indices": [1.375, 1.375, 1.378], "birefringence": 0.003, "reflectance_below_the_gap": 0.025, "electronic_polarisability_Å3_per_formula_unit": 7.28, "static_permittivity_tensor": [[5.9, 0, 0], [0, 5.9, 0], [0, 0, 5.84]], "electronic_permittivity_tensor": [[1.89, 0, 0], [0, 1.89, 0], [0, 0, 1.9]], "born_charges_e": [{"site": "K", "mean": 1.25, "tensor": [[1.27, 0, 0], [0, 1.27, 0], [0, 0, 1.21]]}, {"site": "Sb", "mean": 3.91, "tensor": [[3.86, -0.01, 0], [-0.01, 3.86, 0], [0, 0, 4.03]]}, {"site": "F1", "mean": -0.85, "tensor": [[-0.94, -0.31, 0], [-0.31, -0.94, 0], [0, 0, -0.68]]}, {"site": "F2", "mean": -0.87, "tensor": [[-0.81, -0.21, -0.24], [-0.21, -0.81, -0.24], [-0.25, -0.25, -0.97]]}], "infrared_active_frequencies_cm-1": [34, 86, 143, 170, 195, 260, 265, 266, 623, 642, 650], "permittivity_that_each_adds": [1.49, 1.06, 0.73, 0.0, 0.02, 0.2, 0.08, 0.17, 0.07, 0.08, 0.1], "other_optical_frequencies_cm-1": [-28, 36, 49, 67, 91, 123, 136, 158, 178, 197, 262, 263, 271, 277, 291, 309, 552, 553, 570, 638, 639, 685], "highest_polar_longitudinal_frequency_cm-1": 687}, "ground_state": {"method": "r²SCAN", "program": "dft", "energy_above_hull_meV_per_atom": 0, "magnetic_order": "none"}, "notes_on_the_results": {"notes": ["Of the 3.99 that the ions add to the mean permittivity, 1.49 comes from the vibration at 34 cm⁻¹ (kinetic energy 45% F, 43% Sb and 11% K), 1.06 from that at 86 cm⁻¹ (82% K and 14% F) and 0.73 from that at 143 cm⁻¹ (70% K and 21% F).", "The lowest optical vibration's kinetic energy is 100% F, and the highest one's 76% F and 24% Sb.", "The lowest frequency is too near zero to tell whether the crystal would distort, since for such a vibration a real one under 29 cm⁻¹ can't be told from an imaginary one.", "By site, the lowest vibration's kinetic energy is 55% F2 and 45% F1.", "The structure's symmetry forbids piezoelectricity."]}, "run_times": {"this_property": ["r²SCAN DFPT Γ-point phonons, permittivity and Born charges with their ground state (16 atoms, 36 k-points, further k-points of its own for the field's response): 22 s on 16 vCPUs (AMD EPYC)."]}}